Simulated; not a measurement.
{"formula": "K4CoP2S8", "space_group": "P-1", "property": "relaxed structure and formation energy", "method": {"name": "r²SCAN+rVV10", "program": "dft"}, "notes": ["The hull is built from a list of measured and predicted phases of these elements, in the same method. Most of those were relaxed by a learned potential and then loosely by DFT, which in a few left the potential's cell as it was.", "In our tests the cohesive energies of 22 transition metals missed by 0.4 eV per atom on average, and a compound carries its elements' errors in proportion.", "A label such as K1 counts that element's sites, in the structure's order.", "Our list of phases has no other structure of this formula, so none was compared.", "Its gap is called direct or indirect in the zone of the magnetic cell, which is twice as large as the crystal's primitive cell and folds its bands.", "Without a U, the gap in r²SCAN+rVV10 of a compound with moments on an open d shell can be several times too narrow.", "r²SCAN+rVV10 can choose the wrong magnetic order, or give one to a crystal that really has none."], "caution": "Some of these results are doubtful; see the notes after them.", "structure": {"cell": {"a": 6.371, "b": 6.788, "c": 8.902, "alpha": 87.28, "beta": 79.76, "gamma": 83.49}, "sites": [["K", "2i", 0.2604, 0.7737, 0.5104], ["K", "2i", 0.2973, 0.3306, 0.138], ["Co", "1a", 0, 0, 0], ["P", "2i", 0.1654, 0.2673, 0.7376], ["S", "2i", 0.1424, 0.8083, 0.1776], ["S", "2i", 0.2188, 0.5288, 0.8134], ["S", "2i", 0.2371, 0.2537, 0.5074], ["S", "2i", 0.3169, 0.0346, 0.854]], "relaxed_in": "r²SCAN+rVV10", "before_relaxation": {"source": "a calculated one from the Open Quantum Materials Database", "space_group": "P-1", "cell": {"a": 6.428, "b": 6.934, "c": 9.057, "alpha": 86.48, "beta": 82.04, "gamma": 84.73}, "sites": [["K", "2i", 0.2566, 0.7778, 0.5142], ["K", "2i", 0.2849, 0.3365, 0.1417], ["Co", "1a", 0, 0, 0], ["P", "2i", 0.1703, 0.2641, 0.7415], ["S", "2i", 0.1357, 0.8092, 0.1762], ["S", "2i", 0.2265, 0.5232, 0.8123], ["S", "2i", 0.2386, 0.2479, 0.5161], ["S", "2i", 0.3105, 0.0343, 0.8652]]}}, "values": {"formation_energy_eV_per_atom": -0.965, "energy_above_hull_meV_per_atom": 34, "cohesive_energy_eV_per_atom": 3.66, "band_gap_eV": 1.33, "gap_is_direct": false, "least_direct_gap_eV": 1.35, "density_g_per_cm3": 2.36, "volume_Å3_per_atom": 25.08, "magnetic_order": "antiferromagnetic", "kind_of_order_is_decided_in_this_method": false, "net_moment_μB_per_formula_unit": 0.0, "dimensions_of_bonding": 3, "is_polar": false, "nearest_neighbours_Å": {"P–S": 2.01, "Co–S": 2.23, "K–S": 3.09}, "neighbours": {"K1": "7 S at 3.09 to 3.70 Å [1 more S at 4.09 Å]", "K2": "8 S at 3.23 to 3.77 Å and 1 Co at 3.49 Å [1 more S at 4.18 Å]", "Co": "4 S (2 at 2.23 and 2 at 2.25 Å) [CoS₄ square, angles 86 to 94°]", "P": "4 S at 2.01 to 2.09 Å", "S1 and S4": "1 P at 2.08 to 2.09 Å, 1 Co at 2.23 to 2.25 Å (P–S–Co 88°) and 3 K (2 at 3.18 to 3.30 and 1 at 3.70 to 3.77 Å)", "S2": "1 P at 2.01 Å and 4 K at 3.09 to 3.43 Å", "S3": "1 P at 2.02 Å and 5 K at 3.16 to 3.55 Å"}, "shortest_distances_of_other_pairs_Å": {"K–P": 3.83}, "lowest_mixture_of_other_formulas": [{"formula": "K4P2S6", "space_group": "P2_1/c", "share_of_atoms": 0.8, "formation_energy_eV_per_atom": -1.123, "structure_is_from": "the Materials Project"}, {"formula": "CoS2", "space_group": "Pa-3", "share_of_atoms": 0.2, "formation_energy_eV_per_atom": -0.504, "structure_is_from": "the Materials Project"}], "energy_above_that_mixture_meV_per_atom": 34}, "notes_on_the_results": {"notes": ["DFT reaches this structure both by itself and after a learned potential has taken the relaxation's first steps. No distortion of lower symmetry was looked for, except any that an order of spins or orbitals brings, so the crystal may be unstable against one.", "The lowest orders that were compared lie within 1 meV per magnetic atom of each other, so in this method the crystal would order only below about 10 K, if at all, unless other pairs of spins couple more strongly.", "Through its 4 S, Co shares edges with 2 P. Through its 4 S, P shares an edge with 1 Co. That count leaves out K.", "The formation energy is relative to bcc K, ferromagnetic fcc Co (lower in r²SCAN+rVV10 than its usual form), black P (measured enthalpies usually start from red P or else from white P, which lies higher) and orthorhombic S₈.", "The magnetic order is undecided, since the lowest states are too close to rank with confidence.", "The gap depends on the order: in r²SCAN+rVV10 and on the same k-points, another state, with a net moment of 1.0 μB per formula unit, has a gap that is 0.11 eV narrower."], "on_the_method": {"known_error": "On compounds with a large volume per atom in our tests, it missed measured formation enthalpies by 0.06 eV per atom and volumes by 1.7% on average. Its competing phases and elements may have used any of our builds. Put on one zero, their energies agreed within 0.13 meV per atom in nine of ten, but about one magnetic run in fifty ended in another state."}}, "run_times": {"relaxation_and_ground_state": ["The learned potential PET-OMat, first guess at the structure, which DFT may not use (15 atoms): 7 s on 4 vCPUs (AMD EPYC).", "r²SCAN+rVV10 single point, 24 runs (spin-polarised): from 11 s (15 atoms, 32 k-points, light settings) to 54 s (30 atoms, 72 k-points) on 16 vCPUs, summing to 9.8 min.", "r²SCAN+rVV10 single point (15 atoms, 24 k-points, light settings): 7 s on 4 vCPUs (Intel Xeon).", "r²SCAN+rVV10 relaxation, 5 runs (spin-polarised): from 9 s (15 atoms, 24 k-points, 2 steps) to 87 s (30 atoms, 24 k-points, 9 steps) on 16 vCPUs, summing to 3.1 min.", "r²SCAN+rVV10 single point with band energies, 3 runs (30 atoms, 60 k-points, spin-polarised): from 62 s (bands at 15 k-points) to 90 s (bands at 69 k-points) on 16 vCPUs, summing to 4.0 min.", "Together these used 4.5 vCPU-hours."]}}